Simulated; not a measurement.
{"molecule": "Nb(NH2)3", "what": "The cross section and rate for the ionisation of triamidoniobium by electrons, with its polarisability, in the gas", "formula": "H6N3Nb", "ligands": {"NH2": "amido"}, "about": "Each species is calculated as one molecule in vacuum, in its lowest form found. Molecules are chosen to fill series, and some have never been made.", "series": ["The ions of M(NH2)3, in the gas", "The ions of NbX3, in the gas", "The ions of Nb(NH2)ₙ, in the gas"], "method": {"structure": "The lowest form found of the neutral, a triplet, from starts that the learned potential OrbMol-v2 proposed. It was relaxed in ωB97X-D3(BJ), in PySCF.", "cross_section": "The binary-encounter-Bethe (BEB) model of Kim and Rudd (Phys. Rev. A 50, 3954), a formula with no fitted constant, on the binding and kinetic energies of Hartree–Fock orbitals from PySCF 2.15.1. Those are in def2-TZVP. The level with the largest share (57%) of the orbital that ωB97X-D3(BJ)'s ion lacks is moved to ωB97M-V's vertical ionisation energy, as is any that lies above that, and the others keep Hartree–Fock's energies, which are often too deep. The rates depend strongly on those levels, so they're rougher than the peak. It's the total over all the ions that a collision gives, but leaves out excitation followed by autoionisation. Orbitals of like energies are listed together. Atoms beyond Ne have that basis uncontracted, and SBKJC core potentials, after Huo and Kim (Chem. Phys. Lett. 319, 576). Ionisation from those cores is left out.", "on_G₀W₀'s_levels": "The same sum, on ωB97X-D3(BJ)'s orbitals in that basis, with their binding energies from PySCF's G₀W₀ (density-fitted, by analytic continuation), and with no level moved. Each estimates a band of the photoelectron spectrum, without spin–orbit coupling, though beyond about 20 eV a real band often breaks up into satellites. Levels that DFT puts deeper than 40 eV only keep DFT's energies, and are marked so. A level's make-up is Löwdin's, in the free atoms' orbitals. Each spin has levels of its own, which only roughly stand for the ion's multiplets.", "dipole_and_polarisability": "ωB97M-V without its VV10 term, in PySCF, with all electrons in x2c-TZVPPall and diffuse functions. The polarisability is the electronic part alone, from the dipole in small static fields."}, "checks_against_measurements": ["On 1 measured peak cross section of a transition metal's compound, BEB on Hartree–Fock's levels is off by 0.30 Å² (2.0%), but that is too few to judge. BEB on G₀W₀'s levels is off by 9.7%.", "The rates, and the cross sections away from the peak, aren't checked.", "On 23 measured first photoelectron bands of transition metals' compounds (mostly closed shells), G₀W₀ is off by a mean of 0.25 eV (2.6%) and at most 0.7 eV, which passes the limit of 5% that was set beforehand. Their deeper levels aren't checked.", "On 16 measured polarisabilities (of hydrides, halides, three metallocenes and OsO4), ωB97M-V is off by a mean of 0.31 Å³ (3.6%), which passes the limit of 6% that was set beforehand, as do its trends. It had no case like this one, so this counts as unchecked."], "vertical_ionisation_energy_eV": {"ωB97M-V": 6.51, "PBE0-D3(BJ)": 6.51, "r²SCAN-D4": 6.38, "B2GP-PLYP-D3(BJ)": 6.41, "CCSD(T)": 6.48}, "Hartree–Fock_orbitals_[binding_eV,kinetic_eV,electrons]": [[7.9, 34.8, 1], [8.5, 47.1, 1, "moved to the ionisation energy"], [9.8, 38.5, 1], [10.3, 38.8, 2], [10.6, 39.2, 1], [11.0, 37.1, 2], [13.9, 44.6, 4], [14.7, 41.5, 2], [16.7, 34.7, 2], [17.1, 34.7, 4], [29.3, 50.5, 5], [29.8, 50.2, 1], [42.8, 46.6, 1], [44.4, 44.9, 2], [46.6, 44.9, 2], [47.3, 44.7, 1], [73.6, 31.1, 1], [75.8, 30.7, 1], [422.1, 601.9, 6]], "BEB_cross_section_Å²": {"8 eV": 0.215, "10 eV": 0.717, "12 eV": 1.63, "15 eV": 3.2, "20 eV": 5.99, "30 eV": 9.71, "50 eV": 12.7, "70 eV": 13.4, "100 eV": 13.0, "200 eV": 10.4, "500 eV": 6.14, "1000 eV": 3.73}, "its_peak": {"eV": 74, "Å²": 13.4}, "BEB_rate_coefficient_for_Maxwellian_electrons_m³_per_s": {"kT = 2 eV": {"value": 9.7e-16, "with_the_methods'_highest_and_lowest_ionisation_energies": [9.7e-16, 1e-15]}, "kT = 3 eV": {"value": 5.2e-15, "with_the_methods'_highest_and_lowest_ionisation_energies": [5.2e-15, 5.3e-15]}, "kT = 5 eV": {"value": 2.5e-14, "with_the_methods'_highest_and_lowest_ionisation_energies": [2.5e-14, 2.5e-14]}, "kT = 10 eV": {"value": 1.1e-13, "with_the_methods'_highest_and_lowest_ionisation_energies": [1.1e-13, 1.1e-13]}}, "on_G₀W₀'s_levels": {"G₀W₀_levels_[binding_eV,kinetic_eV,electrons,make-up]": [[6.6, 40.0, 2, "76% Nb 4d"], [9.1, 40.6, 2, "94% N 2p"], [9.4, 39.2, 2, "92% N 2p"], [10.1, 38.3, 2, "78% N 2p, 21% Nb 4d"], [12.5, 46.0, 4, "68% N 2p"], [13.3, 42.4, 2, "71% N 2p"], [15.6, 35.5, 2, "64% N 2p, 32% H 1s"], [16.0, 35.6, 4, "64% N 2p, 31% H 1s"], [25.3, 51.3, 5, "61% N 2s, 30% H 1s"], [25.6, 50.7, 1, "61% N 2s, 28% H 1s"], [38.8, 45.5, 2, "98% Nb 4p"], [41.0, 44.9, 4, "96% Nb 4p", "DFT's"], [65.7, 31.1, 2, "97% Nb 4s", "DFT's"], [391.0, 601.4, 6, "100% N 1s", "DFT's"]], "BEB_cross_section_Å²": {"8 eV": 0.445, "10 eV": 1.24, "12 eV": 2.53, "15 eV": 4.58, "20 eV": 7.85, "30 eV": 11.9, "50 eV": 15.0, "70 eV": 15.6, "100 eV": 15.0, "200 eV": 11.8, "500 eV": 6.93, "1000 eV": 4.19}, "its_peak": {"eV": 70, "Å²": 15.6}, "BEB_rate_coefficient_for_Maxwellian_electrons_m³_per_s": {"kT = 2 eV": 1.5e-15, "kT = 3 eV": 7.6e-15, "kT = 5 eV": 3.4e-14, "kT = 10 eV": 1.3e-13}, "agreement": "Its first level, at 6.51 eV, is within 1% of ωB97M-V's vertical ionisation energy. Its peak is 17% above that on Hartree–Fock's levels, and its rate at kT = 3 eV is 48% above theirs."}, "in_ωB97M-V": {"dipole_moment_D": 0.46, "mean_polarisability_Å³": 12.0}, "atoms_in_ωB97X-D3(BJ)_Å": "Nb 0.000 0.000 0.000; N -0.831 -1.038 1.483; H -0.789 -0.737 2.449; H -1.238 -1.962 1.446; N -0.017 -0.434 -1.944; H -0.323 -1.289 -2.388; H 0.414 0.160 -2.641; N 1.668 0.929 0.561; H 2.574 0.504 0.707; H 1.733 1.924 0.740", "run_times": ["ωB97X-D3(BJ) relaxations of a neutral species, with its vibrations, and its single points in four functionals and with spin–orbit coupling, and its ions at that structure, its Hartree–Fock orbitals and its dipole in small fields, in PySCF (10 atoms): 2,079 s on 4 vCPUs (AMD EPYC).", "ωB97X-D3(BJ) single points of a neutral and its cation, with the neutral's Hartree–Fock orbitals and G0W0 levels, in PySCF (10 atoms): 57 s on 4 vCPUs (AMD EPYC)."]}